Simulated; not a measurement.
{"material": "amorphous Zr₀.₆Sm₀.₄O₁.₈ on 4H-SiC", "family": "amorphous insulators on GaN and silicon carbide", "design": {"channel": "4H-SiC", "host": "Zr", "guest": "Sm", "share": 0.4, "nitrogen": 0}, "what": "one cell of amorphous Zr₀.₆Sm₀.₄O₁.₈", "formula": "Sm14Zr21O63", "method": "Quenched from the melt with the learned potential PET-MAD, which also gave the vibrations, and relaxed with its cell in r²SCAN (our DFT code). The gap with vibrations is from one snapshot, so its difference from the gap at rest is noisy. A gap is at Γ. It passes over one filled level for every 20 anions, and up to as many empty ones that are spread over fewer than ten atoms. The optical permittivity is from r²SCAN in VASP.", "check_against_measurements": {"summary": "Barriers for holes were compared with 18 photoemission values from three groups, mostly of simple oxides on GaN. A change of insulator within one group's values was 0.63 eV off, against 1.03 eV for predicting no change, but among the metal oxides alone it was hardly better than predicting no change. Barriers for electrons failed the same check (1.6 eV off, no better than no change), and oxynitrides, the interface's own dipole and the other properties are unchecked.", "properties": {"barrier for holes": {"bar": "missed, with an error in a change of 0.63 eV, where 0.5 was allowed and predicting no change gives 1.03", "least_change_taken_as_resolved": "0.65 eV"}}, "failed": {"barrier for electrons": "an error in a change of 1.63 eV, against a bar of 0.50 and 1.60 for predicting no change"}}, "known_limit": "Against 12 measured cases on GaN and SiC, ten of this method's conduction edges were within about 0.8 eV, as often high as low. MgO's was about 3 eV too low, and that of an oxide of Al and Ti 1.5 eV too high. So a change in the barrier for electrons between insulators was no better than predicting none. Where our DFT code holds a lanthanide's 4f shell in the core, it uses pslibrary's PAW files with an added f projector. That projector was set by agreement with VASP, so a repeat in VASP isn't wholly independent.", "caveats": ["The learned potential treated Sm as Y. DFT has Sm with its 4f shell in the core, so the edges leave out any 4f levels.", "By our own rule, a cell is partly crystallised if its cations' strongest Bragg peak is over half a perfect crystal's. Glassy ones have 0.15 to 0.4 of it, and some lie between.", "The hybrid's gaps of these glasses can miss those of real films by about 2 eV either way. Silica's is 9.9 eV against a measured 8.9 (Afanas'ev and Stesmans, 2000), and MgO's barriers on GaN are 2.3 eV for holes and 0.1 for electrons, against a measured 1.2 and 2.8 (Supardan and colleagues, 2019)."], "quench_ps": 13.8, "partly_crystallised": true, "density_g_cm3": 6.37, "optical_permittivity_zz": 4.435, "gap_ev": {"r2scan": 4.35, "hse06": 5.423, "dielectric_dependent_pbe0": 5.956, "dielectric_dependent_pbe0_with_vibrations": 5.834}, "cations": {"Sm": {"anions_around": 7.143, "median_bond_angstrom": 2.397}, "Zr": {"anions_around": 6.238, "median_bond_angstrom": 2.121}}, "largest_force_left_ev_angstrom": 0.033, "structure_from_learned_potential": {"lattice_angstrom": [[10.828, 0.0, 0.0], [0.0, 10.828, 0.0], [0.0, 0.0, 10.828]], "sites_fractional": [["O", 0.0027, 0.7975, 0.0084], ["Sm", 0.7786, 0.0024, 0.362], ["Zr", 0.3672, 0.5185, 0.0071], ["Sm", 0.1553, 0.7311, 0.8757], ["O", 0.4597, 0.6699, 0.9419], ["O", 0.183, 0.5915, 0.0308], ["O", 0.0055, 0.5873, 0.2204], ["Sm", 0.8168, 0.6984, 0.2308], ["Sm", 0.2367, 0.2885, 0.8308], ["Zr", 0.4585, 0.7823, 0.2302], ["O", 0.4863, 0.9475, 0.1094], ["O", 0.7992, 0.3442, 0.2051], ["Zr", 0.2602, 0.2845, 0.4898], ["Zr", 0.7631, 0.3867, 0.7775], ["O", 0.6568, 0.121, 0.2069], ["O", 0.6966, 0.5585, 0.8142], ["O", 0.5878, 0.9867, 0.8303], ["O", 0.0822, 0.1589, 0.7642], ["Zr", 0.253, 0.2654, 0.1802], ["O", 0.1399, 0.2183, 0.3265], ["Zr", 0.4763, 0.0819, 0.2476], ["Sm", 0.2975, 0.7175, 0.5295], ["O", 0.8209, 0.8034, 0.4249], ["O", 0.1162, 0.0275, 0.0062], ["O", 0.3588, 0.4781, 0.5169], ["Zr", 0.465, 0.468, 0.6704], ["O", 0.5916, 0.0984, 0.6132], ["O", 0.9828, 0.6337, 0.5541], ["O", 0.3555, 0.2749, 0.6578], ["Zr", 0.8645, 0.772, 0.8761], ["O", 0.5014, 0.6808, 0.4], ["O", 0.3729, 0.6024, 0.2044], ["Zr", 0.1756, 0.6878, 0.2039], ["O", 0.5892, 0.3443, 0.7364], ["O", 0.6803, 0.7923, 0.9249], ["O", 0.0653, 0.3113, 0.1147], ["Sm", 0.6821, 0.9939, 0.024], ["O", 0.6195, 0.6976, 0.1714], ["O", 0.885, 0.4087, 0.6405], ["O", 0.3893, 0.1216, 0.4173], ["O", 0.2834, 0.0752, 0.1876], ["Zr", 0.9552, 0.2315, 0.2404], ["O", 0.7901, 0.2012, 0.4326], ["O", 0.2928, 0.8111, 0.1145], ["O", 0.8785, 0.0041, 0.5656], ["Sm", 0.671, 0.6813, 0.5357], ["O", 0.2955, 0.8728, 0.8588], ["O", 0.8434, 0.3539, 0.9388], ["Sm", 0.489, 0.81, 0.7907], ["O", 0.6349, 0.1908, 0.9624], ["O", 0.5497, 0.4552, 0.0404], ["Zr", 0.9853, 0.9484, 0.123], ["O", 0.1832, 0.6221, 0.3808], ["O", 0.3388, 0.117, 0.8873], ["O", 0.5872, 0.3863, 0.2927], ["O", 0.974, 0.6185, 0.8355], ["O", 0.1596, 0.1274, 0.5404], ["O", 0.3631, 0.9007, 0.6299], ["Sm", 0.5137, 0.1698, 0.7945], ["O", 0.3165, 0.3713, 0.319], ["O", 0.8245, 0.6207, 0.0368], ["O", 0.5751, 0.9426, 0.3535], ["O", 0.198, 0.6357, 0.6977], ["O", 0.8137, 0.5587, 0.3864], ["Zr", 0.7382, 0.9941, 0.7022], ["Zr", 0.6421, 0.617, 0.9882], ["Zr", 0.4866, 0.9801, 0.5179], ["Zr", 0.0129, 0.5281, 0.4033], ["O", 0.8381, 0.9743, 0.8776], ["Sm", 0.9861, 0.486, 0.0159], ["Zr", 0.0538, 0.5148, 0.6956], ["O", 0.9751, 0.0483, 0.3014], ["Sm", 0.183, 0.9904, 0.7028], ["O", 0.8079, 0.8934, 0.1686], ["Sm", 0.9374, 0.1648, 0.9022], ["O", 0.343, 0.8634, 0.3647], ["Sm", 0.956, 0.2127, 0.5776], ["O", 0.0841, 0.8455, 0.2484], ["O", 0.8112, 0.1828, 0.7356], ["Zr", 0.4574, 0.5001, 0.3574], ["O", 0.8092, 0.7933, 0.6936], ["O", 0.1322, 0.8717, 0.526], ["O", 0.6118, 0.8657, 0.6056], ["O", 0.119, 0.3972, 0.5514], ["O", 0.0758, 0.4031, 0.8422], ["O", 0.2839, 0.3524, 0.0203], ["Zr", 0.9567, 0.8236, 0.5712], ["O", 0.3604, 0.4648, 0.8258], ["O", 0.9494, 0.3562, 0.3904], ["O", 0.0366, 0.8544, 0.7533], ["Zr", 0.744, 0.3804, 0.3971], ["Zr", 0.6355, 0.295, 0.1141], ["Sm", 0.1781, 0.0038, 0.3691], ["O", 0.8894, 0.1166, 0.0925], ["O", 0.6102, 0.4758, 0.5144], ["O", 0.4821, 0.6547, 0.6566], ["O", 0.4524, 0.2393, 0.1559], ["Zr", 0.2962, 0.9813, 0.0149]]}, "structure_after_r2scan": {"lattice_angstrom": [[10.896, 0.149, -0.183], [0.149, 11.088, -0.098], [-0.183, -0.098, 10.856]], "sites_fractional": [["O", 0.9917, 0.7928, 0.0156], ["Sm", 0.7774, 0.0078, 0.3631], ["Zr", 0.3697, 0.5198, 0.0156], ["Sm", 0.1577, 0.7367, 0.8835], ["O", 0.4528, 0.6652, 0.9412], ["O", 0.1845, 0.5944, 0.0357], ["O", 0.0113, 0.5847, 0.2192], ["Sm", 0.8216, 0.7024, 0.2256], ["Sm", 0.2373, 0.291, 0.8359], ["Zr", 0.4598, 0.7788, 0.232], ["O", 0.4802, 0.9493, 0.1058], ["O", 0.7942, 0.3379, 0.2024], ["Zr", 0.2606, 0.2856, 0.4942], ["Zr", 0.7604, 0.3768, 0.7646], ["O", 0.6507, 0.1221, 0.2111], ["O", 0.6606, 0.5403, 0.8019], ["O", 0.5935, 0.9906, 0.8245], ["O", 0.0778, 0.1661, 0.767], ["Zr", 0.2535, 0.2688, 0.1845], ["O", 0.1424, 0.2247, 0.3255], ["Zr", 0.4741, 0.081, 0.2462], ["Sm", 0.2959, 0.7173, 0.5362], ["O", 0.8263, 0.8061, 0.4251], ["O", 0.1101, 0.0116, 0.0063], ["O", 0.3734, 0.4702, 0.5331], ["Zr", 0.4833, 0.4842, 0.6894], ["O", 0.5958, 0.0909, 0.6014], ["O", 0.9858, 0.6372, 0.5487], ["O", 0.3427, 0.2508, 0.6595], ["Zr", 0.861, 0.7756, 0.8749], ["O", 0.5098, 0.6756, 0.3949], ["O", 0.374, 0.6015, 0.208], ["Zr", 0.179, 0.6864, 0.2075], ["O", 0.5889, 0.3341, 0.7141], ["O", 0.6775, 0.7839, 0.9166], ["O", 0.0596, 0.2954, 0.1051], ["Sm", 0.6802, 0.9997, 0.0255], ["O", 0.6178, 0.7019, 0.1617], ["O", 0.8813, 0.4125, 0.6359], ["O", 0.3888, 0.1152, 0.4144], ["O", 0.2823, 0.0802, 0.1852], ["Zr", 0.9565, 0.2304, 0.2389], ["O", 0.7957, 0.21, 0.4294], ["O", 0.2914, 0.8099, 0.1184], ["O", 0.8801, 0.0035, 0.5693], ["Sm", 0.6841, 0.6796, 0.533], ["O", 0.2981, 0.8753, 0.8606], ["O", 0.8455, 0.3575, 0.9258], ["Sm", 0.4913, 0.8151, 0.7932], ["O", 0.6309, 0.1981, 0.965], ["O", 0.5523, 0.4594, 0.0479], ["Zr", 0.9845, 0.9465, 0.1265], ["O", 0.188, 0.6169, 0.3815], ["O", 0.3337, 0.1122, 0.8967], ["O", 0.586, 0.3884, 0.2962], ["O", 0.9684, 0.6251, 0.8293], ["O", 0.1561, 0.1321, 0.5386], ["O", 0.3664, 0.9114, 0.6299], ["Sm", 0.5084, 0.1702, 0.7849], ["O", 0.3193, 0.3712, 0.3271], ["O", 0.8186, 0.6149, 0.0272], ["O", 0.5709, 0.9367, 0.3449], ["O", 0.1969, 0.6325, 0.7048], ["O", 0.8183, 0.5595, 0.381], ["Zr", 0.7371, 0.9918, 0.697], ["Zr", 0.6378, 0.6131, 0.9836], ["Zr", 0.4858, 0.9716, 0.5115], ["Zr", 0.0182, 0.5272, 0.4006], ["O", 0.8353, 0.9707, 0.8759], ["Sm", 0.9884, 0.4866, 0.0129], ["Zr", 0.0513, 0.5218, 0.694], ["O", 0.9796, 0.0524, 0.3021], ["Sm", 0.1849, 0.9971, 0.7096], ["O", 0.8091, 0.8981, 0.171], ["Sm", 0.9347, 0.1644, 0.9084], ["O", 0.3472, 0.8569, 0.3707], ["Sm", 0.9585, 0.2138, 0.578], ["O", 0.0834, 0.8412, 0.2506], ["O", 0.8051, 0.1846, 0.7344], ["Zr", 0.4601, 0.4972, 0.3717], ["O", 0.8128, 0.7953, 0.6905], ["O", 0.1319, 0.8719, 0.5294], ["O", 0.6135, 0.8652, 0.6025], ["O", 0.1226, 0.4041, 0.5503], ["O", 0.0782, 0.4145, 0.8366], ["O", 0.2778, 0.3659, 0.0328], ["Zr", 0.9607, 0.8259, 0.5732], ["O", 0.376, 0.452, 0.8331], ["O", 0.9527, 0.3612, 0.3824], ["O", 0.0378, 0.8581, 0.7545], ["Zr", 0.7499, 0.3865, 0.3949], ["Zr", 0.6253, 0.2955, 0.1212], ["Sm", 0.1828, 0.0052, 0.3716], ["O", 0.8823, 0.1106, 0.0973], ["O", 0.6201, 0.4802, 0.513], ["O", 0.4808, 0.6637, 0.6529], ["O", 0.4474, 0.2392, 0.1598], ["Zr", 0.2954, 0.9801, 0.0189]]}, "run_times": ["r²SCAN and HSE06 on the channel's crystal in our DFT code (8 atoms): 8 s on 16 vCPUs (Intel Xeon).", "melt, quench and vibrations of the glass with PET-MAD, 6 runs (98 atoms): 1,006 to 2,335 s each on 4 vCPUs (AMD EPYC, Intel Xeon).", "r²SCAN relaxation of the glass in our DFT code, 6 runs (98 atoms): 217 to 814 s each on 16 vCPUs (Intel Xeon).", "levels of the glass in our DFT code, once with HSE06 and twice with dielectric-dependent PBE0, 6 runs (98 atoms): 356 to 635 s each on 16 vCPUs (Intel Xeon).", "melt and quench of the insulator on the channel with PET-MAD, 10 runs (278 atoms): 809 to 1,934 s each on 16 vCPUs (AMD EPYC, Intel Xeon).", "r²SCAN relaxation of the stack in our DFT code, 10 runs (374 atoms): 261 to 964 s each on 16 vCPUs (Intel Xeon)."]}